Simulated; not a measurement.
{"formula": "Hf2CoIn", "space_group": "C2/m", "property": "orbital make-up of the electronic states", "method": {"name": "r²SCAN, with Löwdin's projections of the states", "program": "our DFT code", "known_error": "In our tests on 61 crystals, our DFT code and VASP agreed within 0.05 eV on a centre and 1 point on a share nine times in ten, but another choice of orbitals often changes a share by 10 to 60% of itself, and typically moves a centre by 0.1 eV, or by 0.3 for an early metal's d and 0.7 for a metal's p."}, "notes": ["Our DFT code projects the states on free atoms' orbitals, made orthogonal by Löwdin's method, and our own script averages over energy, so counts and shares are approximate.", "A shell's centre is the mean energy of the middle 80% of its filled states, over all its element's atoms, and its marks are the means around their 10% and 90% points. Its count includes its share of the bonds, so a formally empty shell has one too.", "Energies are from the Fermi level, and states are counted down to −12 eV, or −17 for Hf 5d, In 5s and In 5p. A shell may have gaps between its marks, so its centre is a mean and needn't be a level. Weight in a distant band can pull a mark far out, and the centre too.", "Densities of states are of both spins, and are converged to about 5%, except beside narrow peaks and in dips. Those at the Fermi level are averaged over about 0.1 eV, so beside a steep edge they take in its tail.", "The rest of the states lies in shells that aren't named, such as most elements' outer s, or in no orbital, as between the atoms. Most metals' empty p shells aren't projected on, so their neighbours' counts and shares take in part of that weight.", "These states are calculated without spin–orbit coupling, which would split Hf 5d and In 5p.", "The remaining notes are on the crystal's structure and ground state.", "r²SCAN puts the magnetic metals Cr, Fe and Co too low in energy beside many of their compounds, so one that has been made can seem unstable, most of all where that element is among its competing phases."], "structure": {"cell": {"a": 13.152, "b": 3.312, "c": 7.121, "beta": 96.43}, "sites": [["Hf", "4i", 0.0536, 0, 0.3083], ["Hf", "4i", 0.2322, 0, 0.6771], ["Co", "4i", 0.4062, 0, 0.4205], ["In", "4i", 0.3867, 0, 0.0371]], "relaxed_in": "r²SCAN", "starting_structure": "a calculated one from the Open Quantum Materials Database"}, "values": {"filled_shells": {"Hf 5d": {"electrons_per_atom": 3.0, "centre_eV": -2.18, "lower_mark_eV": -4.5, "upper_mark_eV": -0.4}, "Co 3d": {"electrons_per_atom": 7.9, "centre_eV": -2.07, "lower_mark_eV": -3.2, "upper_mark_eV": -0.8}, "In 5s": {"electrons_per_atom": 1.2, "centre_eV": -5.85, "lower_mark_eV": -8.4, "upper_mark_eV": -2.1}, "In 5p": {"electrons_per_atom": 2.3, "centre_eV": -2.8, "lower_mark_eV": -6.6, "upper_mark_eV": -0.6}}, "states_at_the_fermi_level_per_eV_per_atom": 0.76, "mean_states_per_eV_per_atom_in_ranges_from_the_fermi_level": {"−1.5 to 0 eV": 0.82, "−0.3 to 0 eV": 0.71, "0 to 0.3 eV": 0.76, "0 to 1.5 eV": 0.64}, "shares_at_the_fermi_level_percent": {"Hf 5d": 49, "Co 3d": 26, "In 5p": 13, "In 5s": 2, "the rest": 9}, "states_at_the_fermi_level_per_eV_per_atom_of_its_element": {"Hf 5d": 0.75, "Co 3d": 0.8, "In 5s": 0.053, "In 5p": 0.41}}, "ground_state": {"method": "r²SCAN", "program": "our DFT code", "energy_above_hull_meV_per_atom": 52, "magnetic_order": "none"}, "notes_on_the_results": {"notes": ["Within 1.5 eV of the Fermi level the density of states, per eV and atom and averaged over about 0.1 eV, is highest (1.27) at the lower end of that range. Within 1.5 eV of the Fermi level it is lowest (0.51) at +0.90 eV."]}, "run_times": {"this_property": ["Our DFT code, r²SCAN single point with density of states (8 atoms, 605 k-points, 4,000-point k-mesh for the density of states): 89 s on 16 vCPUs (AMD EPYC)."]}}